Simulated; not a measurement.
{"property": "adsorption energy", "adsorbate": "HfCp2Cl2", "adsorbate_name": "dichlorobis(cyclopentadienyl)hafnium", "adsorbate_formula": "C10H10Cl2Hf", "surface": "TiN(111), with a full layer of NH in the places of the next N", "series": ["Adsorption of compounds of Hf on TiN(111), with a full layer of NH in the places of the next N, changing the ligands", "Adsorption of HfCp2Cl2 on TiN(111), changing how the surface is ended"], "definition": "The energy of the slab with one adsorbate, less those of the relaxed clean slab and the free adsorbate, so that a negative one means binding. It has no zero-point, thermal or spin–orbit term.", "method": "Plane-wave PAW DFT, with a dipole correction and Gaussian smearing of 0.2 eV, extrapolated to none. r²SCAN+rVV10 relaxed the slabs at a cutoff of 570 eV with a shifted 2×2 mesh, and their energies are single points with a shifted 3×3 mesh. rev-vdW-DF2 and vdW-DF2 each relaxed the lowest structure and its references again, with no search of its own (so a looser form may be lower in it) and with the slab scaled to its own lattice, at 510 eV (570 for vdW-DF2). The free adsorbate is in a box, at Γ with 0.01 eV of smearing, relaxed from a conformer that the learned potential OrbMol chose. The DFT code's cutoffs are the middle of a smooth edge, and its single points have its search for lower electronic states. The slab's runs have no spin.", "slab": "The slab was cut from the bulk crystal, with 7 atomic layers, of which 4 are Ti. The lowest 3 are held at the bulk's places. A held layer of O covers its back. Its cell has 48 Ti, 48 N, 12 H and 12 O, and one adsorbate on one side, which is 1.08 per nm².", "search": "The learned potential PET-MAD with D3 and another learned potential proposed poses from 240 starts and 48 further moves. DFT took a few steps in 14 trials, and went on to relax 4. The search was for the whole molecule, and didn't look for its reactions, whose products may lie much lower. A further search with PET-MAD, from 80 more starts, let the molecule's ligands slip on its metal, and DFT's trials include its best whole poses. Starts were put in contact, so a barrier may lie between the gas and a structure here.", "known_errors": "This sort of face wasn't checked against measurements. On others r²SCAN+rVV10 mostly bound small adsorbates too strongly, with mean errors of 23% for atoms, radicals and CO on bare metals, 31% for other molecules there and 41% on bare conducting compounds. Against the RPA on its own structures, on Cu, Ru, Mo and TiN, r²SCAN+rVV10 bound molecules more strongly by 0.42 eV on average (44%, in 38 cases), and atoms and radicals by 0.45 eV (12%, in 17). rev-vdW-DF2 did so by 21% and 13%. In 70 random cases, two searches that were at least as thorough as this one differed by over 0.05 eV in five (by up to 1.2 eV, or about 50%), and in a sixth only one of them found a minimum with the molecule whole. So a lower structure is missed in a few per cent or more. In 25 cases, 1.3 to 2 times the area moved the energy by 0.02 eV on average (1%), and 0.19 at most. On ten metallic faces two more held layers moved CO's and O's energies by 0.06 eV on average (2%), and by 0.13 at most.", "notes": ["The full, ordered layer is an idealised ending."], "adsorption_energy_eV": {"r²SCAN+rVV10": -0.85, "rev-vdW-DF2": -0.71, "vdW-DF2": -0.71}, "agreement": "The 3 functionals agree on the sign. They span 0.14 eV, or 16% of r²SCAN+rVV10's value.", "log10_of_the_desorption_rate_per_s": {"about": "Only an estimate, which takes the binding energy for the barrier. Its prefactor of 1e16 per second is assumed, and could be off by two or three powers of ten. Each 0.1 eV of error in the energy is about another, and r²SCAN+rVV10 mostly binds too strongly, so the true rate is probably higher, and may lie outside the range. A reaction may come first.", "150 °C": {"r²SCAN+rVV10": 6, "range_over_the_functionals": [6, 8]}, "300 °C": {"r²SCAN+rVV10": 9, "range_over_the_functionals": [9, 10]}}, "in_r²SCAN+rVV10": {"geometry": {"about": "A bond here is a distance within 0.4 Å of the sum of two covalent radii, or 0.3 Å with H.", "binding": "No atom of it is within bonding distance of the surface. It accepts 1 hydrogen bond.", "hydrogen_bonds_ang": [{"surface N–H···Cl": 2.57}], "height_of_its_lowest_C_over_the_outermost_N_ang": 3.0, "its_most_changed_bonds_free_and_adsorbed_ang": {"Hf–C": [[2.484, 2.526], [2.519, 2.494], [2.507, 2.492], [2.525, 2.514]], "Hf–Cl": [[2.396, 2.419], [2.395, 2.395]], "C–C": [[1.408, 1.42], [1.408, 1.42], [1.418, 1.41], [1.413, 1.407]]}, "largest_move_in_the_slab_but_for_H_ang": {"Ti": 0.03}, "shortest_distance_to_its_periodic_images_ang": 4.89}, "parts_of_the_energy_eV": {"straining_the_slab": 0.06, "straining_the_adsorbate": 0.01, "between_its_periodic_images_without_the_slab": -0.06, "joining_the_two_in_those_shapes": -0.86}, "rVV10's_term_within_the_whole_eV": -0.6, "bader_charges_e": {"net_on_the_adsorbate's_atoms": -0.01, "at_its_closest_bonds_before_and_after": {"surface H (which had bonds to 1 N)": [0.35, 0.38], "adsorbate Cl (which had bonds to 1 Hf)": [-0.67, -0.68]}}, "dipole_of_the_free_adsorbate_debye": 4.33, "work_function_clean_and_covered_eV": [2.49, 3.01], "other_relaxed_structures": [{"binding": "No atom of it is within bonding distance of the surface, and it has no ordinary hydrogen bond.", "energy_from_the_same_zero_eV": -0.84}, {"binding": "No atom of it is within bonding distance of the surface. It accepts 1 hydrogen bond.", "energy_from_the_same_zero_eV": -0.8}], "structure": {"about": "In Å, from the slab's nearest atom, with z along the outward normal.", "cell_ang": [[10.347, 0.0, 0.0], [-5.174, 8.961, 0.0], [0.0, 0.0, 31.0]], "adsorbate": ["Hf -2.20 0.57 3.46", "C -0.47 2.23 4.26", "C 0.06 1.61 3.12", "C -0.74 1.97 2.00", "C -1.77 2.82 2.47", "C -1.63 2.96 3.87", "H -0.11 2.12 5.27", "H 0.91 0.95 3.09", "H -0.60 1.65 0.98", "H -2.54 3.26 1.86", "H -2.26 3.54 4.53", "C -4.52 0.44 4.39", "C -4.49 1.53 3.50", "C -4.29 1.02 2.19", "C -4.21 -0.39 2.29", "C -4.33 -0.75 3.65", "H -4.63 0.50 5.47", "H -4.62 2.57 3.76", "H -4.25 1.59 1.27", "H -4.04 -1.06 1.46", "H -4.25 -1.74 4.05", "Cl -1.17 -1.24 2.23", "Cl -1.72 -0.26 5.66"], "nearest_atoms_of_the_slab": ["H 0.00 0.00 0.00", "H 0.05 3.33 0.01", "H -2.57 1.64 0.01", "H -2.45 -1.31 0.00", "H -5.31 0.18 0.01", "H -5.26 3.27 0.02", "H -2.60 4.77 0.02", "N -0.01 0.21 -0.99", "H -5.20 -2.80 0.02", "N -0.01 3.22 -1.00", "N -2.60 1.71 -1.00", "N -5.19 0.22 -1.00", "N -2.59 -1.27 -1.00", "H -0.04 -2.74 0.02", "N -5.19 3.21 -0.99", "N -5.18 -2.76 -0.99", "N -2.59 4.71 -0.99", "H 2.57 1.70 0.02", "Ti -4.33 1.72 -2.05", "Ti 0.84 1.71 -2.04", "Ti -4.31 -1.26 -2.05", "Ti -1.73 0.22 -2.08", "Ti -1.73 3.22 -2.05", "N 2.58 1.71 -0.99", "N -0.01 -2.76 -1.00", "H -2.59 -4.24 0.02"]}}, "as_the_other_functionals_relaxed_it": {"rev-vdW-DF2": {"lattice_longer_by_percent": 0.1, "distance_from_its_H_to_H_ang": 2.05}, "vdW-DF2": {"lattice_longer_by_percent": 2.5, "binding": "No atom of it is within bonding distance of the surface, and it has no ordinary hydrogen bond.", "distance_from_its_Cl_to_H_ang": 2.78}}, "orbital_levels_from_the_vacuum_eV": {"about": "An empty level within 1.2 eV of the vacuum is left out.", "r²SCAN+rVV10": {"free_adsorbate": {"highest_filled": -6.08, "lowest_empty": -2.2}}}, "runs_below": "They are those on the slab with its adsorbate, and any that ran out of memory. The references' had like inputs, and are left out with their warnings. The first steps were stopped after six on purpose, which the DFT code can call a failure.", "run_times": ["relaxations with a learned potential, and not DFT (143 atoms): 53 s on one shared H100.", "search for poses with the learned potential PET-MAD-S 1.6.0 and D3, 2 runs (143 atoms): 915 to 1,434 s each on 16 vCPUs (AMD EPYC, Intel Xeon).", "r²SCAN+rVV10 first steps from several poses in the DFT code, 4 runs (143 atoms): 446 to 2,371 s each on 8 vCPUs (AMD EPYC, Intel Xeon).", "r²SCAN+rVV10 relaxation, 3 runs (143 atoms): 100 to 440 s each on 8 vCPUs (AMD EPYC, Intel Xeon).", "run in the DFT code that needed more memory, 2 runs: 398 to 1,119 s each on 8 vCPUs (AMD EPYC).", "r²SCAN+rVV10 single point (143 atoms): 360 s on 16 vCPUs (AMD EPYC).", "r²SCAN+rVV10 single point, 3 runs (143 atoms): 611 to 849 s each on 8 vCPUs (AMD EPYC, Intel Xeon).", "rev-vdW-DF2 relaxation (143 atoms): 955 s on 8 vCPUs (Intel Xeon).", "rev-vdW-DF2 single point (143 atoms): 136 s on 8 vCPUs (AMD EPYC).", "vdW-DF2 relaxation (143 atoms): 986 s on 8 vCPUs (Intel Xeon).", "vdW-DF2 single point (143 atoms): 454 s on 16 vCPUs (Intel Xeon)."]}